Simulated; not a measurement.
{"series": "Binding of L, with a charge of −2, to give Cr(III) with 2 × L, at a net charge of −1", "what_changes": "the ligand L", "about": "These values are gathered from the members' own records, and the series may have further members that aren't given here. A pair of members is compared in the methods that have both. The methods disagree on it if two put it in opposite orders, each by more than any stated margin, and it's otherwise too close to tell if one is within that margin. Signs are counted likewise. A percentage is null where the mean size is within the margin. Agreement between methods doesn't show that they're right.", "quantities": [{"quantity": "log₁₀ K of binding, with 12 outer waters", "methods_and_checks": ["Single points in def2-TZVPD and SMD water, with any CCSD(T) in a local approximation (DLPNO) and near its basis limit, on B3LYP-D4's structures and vibrations of the lowest forms that a learned potential proposed, at 25 °C. Any CCSD(T) has ωB97M-V's outer waters. All methods share their arrangements, which scatter by about 6 kJ/mol a solute, so small differences between members may be chance. Against 553 binding constants that were measured, or follow from measured constants, ωB97M-V's values with 12 outer waters were 2.5 powers of ten off on average (50% of their mean size), with a mean error of +1.8. The other methods' average misses were: PBE0-D3(BJ) 3.3, r²SCAN-D4 2.9, CCSD(T) 2.5 (on 131). Between like-charged cases that differ only in the ion or the ligand, the 2741 changes were off by 67% of their measured mean size, and 92% of the 1754 of a power of ten or more had the right sign. Within one oxidation state, the 2708 changes were off by 67% of their measured mean size, and 92% of the 1736 of a power of ten or more had the right sign. The check of ωB97M-V, whose marks were 2 powers of ten, 50% and 85%, was missed."], "members": [{"member": "catecholate, as C₆H₄O₂²⁻", "note": "[Cr(C₆H₄O₂)(H₂O)₄]⁺ + C₆H₄O₂²⁻ ⇌ [Cr(C₆H₄O₂)₂(H₂O)₂]⁻ + 2 H₂O.", "ωB97M-V": 18.7, "PBE0-D3(BJ)": 17.7, "r²SCAN-D4": 16.4}, {"member": "malonate, as C₃H₂O₄²⁻", "note": "[Cr(C₃H₂O₄)(H₂O)₄]⁺ + C₃H₂O₄²⁻ ⇌ [Cr(C₃H₂O₄)₂(H₂O)₂]⁻ + 2 H₂O.", "ωB97M-V": 6.2, "PBE0-D3(BJ)": 6.2, "r²SCAN-D4": 5.3}, {"member": "oxalate, as C₂O₄²⁻", "note": "[Cr(C₂O₄)(H₂O)₄]⁺ + C₂O₄²⁻ ⇌ [Cr(C₂O₄)₂(H₂O)₂]⁻ + 2 H₂O. Its record lists a doubt.", "ωB97M-V": 10.5, "PBE0-D3(BJ)": 11.2, "r²SCAN-D4": 11.5}, {"member": "sulfate, as SO₄²⁻", "note": "[Cr(SO₄)(H₂O)₅]⁺ + SO₄²⁻ ⇌ [Cr(SO₄)₂(H₂O)₄]⁻ + H₂O. Its record lists a doubt.", "ωB97M-V": 4.4, "PBE0-D3(BJ)": 7.0, "r²SCAN-D4": 5.6}], "agreement": {"margin": 0.5, "all methods": {"on_each_member's_sign": {"agree": 4, "disagree": 0}, "on_each_pair's_order": {"agree": 5, "disagree": 1}}, "PBE0-D3(BJ) against ωB97M-V": {"on_each_member's_sign": {"agree": 4, "disagree": 0}, "on_each_pair's_order": {"agree": 5, "disagree": 1}, "mean_difference": 0.575, "mean_absolute_difference_as_percent_of_the_mean_size": 10.8, "mean_absolute_difference_in_changes_between_members_as_percent_of_their_mean_size": 24.4}, "r²SCAN-D4 against ωB97M-V": {"on_each_member's_sign": {"agree": 4, "disagree": 0}, "on_each_pair's_order": {"agree": 5, "disagree": 0, "too_close_to_tell": 1}, "mean_difference": -0.25, "mean_absolute_difference_as_percent_of_the_mean_size": 13.6, "mean_absolute_difference_in_changes_between_members_as_percent_of_their_mean_size": 26.3}}}, {"quantity": "log₁₀ K of binding, with no outer waters", "methods_and_checks": ["Single points in def2-TZVPD and SMD water, with any CCSD(T) in a local approximation (DLPNO) and near its basis limit, on B3LYP-D4's structures and vibrations of the lowest forms that a learned potential proposed, at 25 °C. Each species' form was chosen by ωB97M-V, allowing for outer waters, and so needn't be its lowest without them, or in another method. Against 553 binding constants that were measured, or follow from measured constants, ωB97M-V's values with no outer waters were 9.3 powers of ten off on average (185% of their mean size), with a mean error of +9.3. The other methods' average misses were: PBE0-D3(BJ) 10.0, r²SCAN-D4 10.1, LC-ωPBE-D3(BJ) 10.4, CCSD(T) 9.1 (on 188). Between like-charged cases that differ only in the ion or the ligand, the 2741 changes were off by 121% of their measured mean size, and 93% of the 1754 of a power of ten or more had the right sign. Within one oxidation state, the 2708 changes were off by 120% of their measured mean size, and 93% of the 1736 of a power of ten or more had the right sign. The check of ωB97M-V, whose marks were 2 powers of ten, 50% and 85%, was missed."], "members": [{"member": "catecholate, as C₆H₄O₂²⁻", "note": "[Cr(C₆H₄O₂)(H₂O)₄]⁺ + C₆H₄O₂²⁻ ⇌ [Cr(C₆H₄O₂)₂(H₂O)₂]⁻ + 2 H₂O.", "ωB97M-V": 31.4, "PBE0-D3(BJ)": 31.0, "r²SCAN-D4": 31.1, "LC-ωPBE-D3(BJ)": 32.0}, {"member": "malonate, as C₃H₂O₄²⁻", "note": "[Cr(C₃H₂O₄)(H₂O)₄]⁺ + C₃H₂O₄²⁻ ⇌ [Cr(C₃H₂O₄)₂(H₂O)₂]⁻ + 2 H₂O.", "ωB97M-V": 20.3, "PBE0-D3(BJ)": 20.6, "r²SCAN-D4": 21.1, "LC-ωPBE-D3(BJ)": 20.8}, {"member": "oxalate, as C₂O₄²⁻", "note": "[Cr(C₂O₄)(H₂O)₄]⁺ + C₂O₄²⁻ ⇌ [Cr(C₂O₄)₂(H₂O)₂]⁻ + 2 H₂O. Its record lists a doubt.", "ωB97M-V": 20.6, "PBE0-D3(BJ)": 20.6, "r²SCAN-D4": 21.2, "LC-ωPBE-D3(BJ)": 20.9}, {"member": "sulfate, as SO₄²⁻", "note": "[Cr(SO₄)(H₂O)₅]⁺ + SO₄²⁻ ⇌ [Cr(SO₄)₂(H₂O)₄]⁻ + H₂O. Its record lists a doubt.", "ωB97M-V": 14.2, "PBE0-D3(BJ)": 15.4, "r²SCAN-D4": 16.1, "LC-ωPBE-D3(BJ)": 14.5}], "agreement": {"margin": 0.5, "all methods": {"on_each_member's_sign": {"agree": 4, "disagree": 0}, "on_each_pair's_order": {"agree": 5, "disagree": 0, "too_close_to_tell": 1}}, "PBE0-D3(BJ) against ωB97M-V": {"on_each_member's_sign": {"agree": 4, "disagree": 0}, "on_each_pair's_order": {"agree": 5, "disagree": 0, "too_close_to_tell": 1}, "mean_difference": 0.275, "mean_absolute_difference_as_percent_of_the_mean_size": 2.2, "mean_absolute_difference_in_changes_between_members_as_percent_of_their_mean_size": 9.8}, "r²SCAN-D4 against ωB97M-V": {"on_each_member's_sign": {"agree": 4, "disagree": 0}, "on_each_pair's_order": {"agree": 5, "disagree": 0, "too_close_to_tell": 1}, "mean_difference": 0.75, "mean_absolute_difference_as_percent_of_the_mean_size": 4.2, "mean_absolute_difference_in_changes_between_members_as_percent_of_their_mean_size": 13.1}, "LC-ωPBE-D3(BJ) against ωB97M-V": {"on_each_member's_sign": {"agree": 4, "disagree": 0}, "on_each_pair's_order": {"agree": 5, "disagree": 0, "too_close_to_tell": 1}, "mean_difference": 0.425, "mean_absolute_difference_as_percent_of_the_mean_size": 2.0, "mean_absolute_difference_in_changes_between_members_as_percent_of_their_mean_size": 2.1}}}, {"quantity": "the product's shortest bond from the centre to that ligand, in Å", "methods_and_checks": ["B3LYP-D4 in C-PCM water, with no outer waters. Each species' form was chosen by ωB97M-V, allowing for outer waters, and so needn't be its lowest without them, or in another method."], "members": [{"member": "catecholate, as C₆H₄O₂²⁻", "note": "In [Cr(C₆H₄O₂)₂(H₂O)₂]⁻.", "B3LYP-D4": 1.938}, {"member": "malonate, as C₃H₂O₄²⁻", "note": "In [Cr(C₃H₂O₄)₂(H₂O)₂]⁻.", "B3LYP-D4": 1.936}, {"member": "oxalate, as C₂O₄²⁻", "note": "In [Cr(C₂O₄)₂(H₂O)₂]⁻.", "B3LYP-D4": 1.953}, {"member": "sulfate, as SO₄²⁻", "note": "In [Cr(SO₄)₂(H₂O)₄]⁻.", "B3LYP-D4": 1.955}]}]}